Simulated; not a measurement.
{"material": "amorphous SiO₂/largely crystalline HfO₂ with an oxide layer of 75% Ce and 25% Ac", "family": "dipole layers between amorphous silica and largely crystalline hafnia", "design": {"dopant": "Ac", "codopant": "Ce", "share": 75}, "added_cations_1e14_per_cm2": {"Ac": 1.81, "Ce": 5.44}, "method": "Learned potentials made this structure. NEP89 quenched the two films, and PET-MAD relaxed them, and then, with every mass set to 25 u, melted the middle of the stack at 5000 K, held it at 3200 K for 4.5 ps, cooled it to 1400 K in 9 ps and then to 100 K, and relaxed it. r²SCAN at 500 eV (PAW, Γ point, dipole correction) then relaxed it for up to 12 steps, towards 0.12 eV/Å. Atoms tagged 0 stayed where the potentials put them, and those tagged 2 moved as one body. The undoped stacks' and crystalline oxides' values were calculated beforehand in the DFT code, with the same PAW files. A threshold shift is the vacuum step of a blank, which is the same stack with a layer of HfO₂, less this stack's.", "check_against_measurements": "This method missed its check: for six elements, differences between mean shifts were 0.32 V off, where 0.25 was allowed and predicting no change gives 0.44. That supports a large change's direction, and not its size. The other quantities are unchecked. No measured shift was compared for Ac. No measured shift was compared for Ce.", "limits": "There is no silicon channel, gate metal or fixed charge, and the layer was put at the interface by hand. The potentials have no explicit long-range electrostatics. PET-MAD's energies favour large dipoles more than r²SCAN's do, so it probably exaggerates differences between layers. The slab's free faces can set its gap. The melt's height is fixed by an assumed volume for each oxide, which the added thickness mostly repeats.", "note": "This is one small glass. Its step scatters from glass to glass by 0.6 to 1.2 V, depending on the layer, so only the mean of many is a prediction. A state's shares are as the DFT code divides it among the atoms, and another division would give other shares.", "zero_of_the_shifts": "The blank only adds HfO₂ to HfO₂, which should shift nothing, yet its vacuum step lies 0.26 ± 0.05 V from that of the stack with no layer, for an unknown cause. So the zero of these shifts is unsure by about that much, and those from the blank were mostly more negative than the measured ones.", "threshold_shift_of_all_cells_V": {"mean": -0.595, "standard_error": 0.069, "cells": 121, "mean_from_the_stack_with_no_layer": -0.328}, "r2SCAN": {"vacuum_step_hafnia_less_silica_eV": -1.486, "slab_gap_eV": 1.641, "highest_filled_state_shares": {"O": 0.91, "Si": 0.03, "Hf": 0.01, "Ac": 0.04, "Ce": 0.01}, "lowest_empty_state_shares": {"O": 0.03, "Si": 0.0, "Hf": 0.0, "Ac": 0.0, "Ce": 0.97}, "threshold_shift_V": -0.517, "largest_force_left_eV_per_angstrom": 0.103, "dopants": {"Ac": {"effective_coordination_number": 6.45, "oxygen_bond_angstrom": 2.56, "share_of_its_oxygens_on_Si": 0.62, "share_of_its_oxygens_on_Hf": 0.38}, "Ce": {"effective_coordination_number": 5.51, "oxygen_bond_angstrom": 2.252, "share_of_its_oxygens_on_Si": 0.37, "share_of_its_oxygens_on_Hf": 0.57}}, "Si_O_Si_bridges": 40, "oxygens_on_one_Si": 16, "O_O_bonds": 0}, "structure_from_the_learned_potentials": {"cell_angstrom": [10.5, 10.5, 30.0], "elements": "O O Si O Si Si Si O O O O Si O O O O O O O Si O Si O Si O Si Si O O Si O Si O O O O O Si O O Si O Si Si O O Si O O O O Si Si O O O Si O Si O O O O O O O O Si O Si Si O Hf O O Hf O Hf O O Hf O Hf O O O O O Hf Hf O O Hf O O O O Hf O O Hf O O O O O O O Hf Hf O O O O Hf O Hf O Hf Hf O O Hf Hf Hf O O Hf O O Hf O Hf O O O O Hf O Hf O O O O O O Ac O O Ce O O O Ce O O O Ac Ce Ce Ce Ce O O O O O", "tags": "01110001101101101001010101101101101111000100010111111011000110001001110122111111122221211221121121211211112212212122222112221121222221112211212111111111111111111111111", "positions_angstrom": [[1.367, 3.552, 9.038], [1.409, 5.33, 10.895], [6.798, 4.966, 9.597], [9.73, 6.352, 15.892], [2.68, 0.043, 7.243], [1.785, 3.06, 7.542], [7.221, 2.867, 5.927], [2.912, 3.177, 13.752], [0.331, 7.596, 11.327], [1.906, 1.447, 7.475], [6.965, 0.571, 15.104], [3.477, 7.645, 13.307], [5.672, 4.278, 8.63], [0.322, 10.13, 12.061], [3.952, 7.965, 10.617], [3.459, 10.0, 8.589], [6.589, 5.414, 13.846], [0.466, 3.497, 6.617], [2.461, 7.602, 8.569], [8.44, 0.612, 15.745], [6.526, 1.433, 5.526], [3.129, 7.983, 17.919], [8.234, 2.994, 7.279], [7.366, 9.887, 10.589], [9.153, 5.465, 6.549], [5.412, 7.455, 11.192], [6.956, 3.832, 14.07], [6.089, 9.77, 6.76], [7.058, 0.918, 11.019], [3.017, 0.054, 13.514], [8.081, 5.749, 8.868], [10.402, 9.088, 10.871], [3.263, 1.366, 19.335], [5.876, 3.805, 6.14], [4.84, 0.346, 17.325], [10.41, 5.582, 13.096], [6.095, 6.155, 10.508], [1.911, 3.865, 10.508], [10.291, 7.312, 7.862], [7.688, 7.738, 7.337], [4.943, 3.433, 7.451], [9.067, 2.379, 11.828], [8.811, 6.591, 7.67], [9.366, 3.856, 6.397], [3.839, 0.305, 6.095], [2.228, 6.642, 13.039], [5.399, 0.698, 6.492], [3.487, 3.565, 10.973], [1.401, 2.745, 11.605], [8.408, 1.515, 21.077], [3.77, 7.659, 14.879], [0.934, 6.317, 12.092], [7.532, 2.444, 11.498], [5.242, 8.067, 8.55], [7.275, 3.699, 10.468], [3.036, 4.188, 19.448], [3.756, 8.474, 9.121], [8.5, 3.417, 5.007], [6.584, 8.789, 7.927], [3.347, 1.062, 12.269], [10.116, 8.477, 14.036], [1.533, 9.385, 6.947], [3.312, 3.668, 7.24], [7.314, 9.8, 8.976], [6.634, 2.842, 12.825], [0.505, 9.265, 9.339], [5.182, 1.82, 7.682], [0.087, 9.959, 13.697], [4.024, 0.28, 14.736], [2.982, 2.629, 12.27], [1.046, 8.33, 8.125], [8.805, 9.246, 10.929], [8.456, 9.678, 23.458], [4.958, 0.614, 24.985], [8.422, 9.973, 16.904], [10.414, 8.239, 20.852], [1.546, 9.463, 21.319], [6.846, 3.296, 17.318], [7.165, 6.587, 19.796], [1.544, 6.923, 21.165], [1.415, 0.517, 19.158], [10.203, 5.546, 23.177], [1.451, 4.427, 23.462], [3.206, 0.29, 23.174], [3.204, 5.538, 23.167], [6.742, 1.497, 18.958], [10.206, 0.296, 23.166], [6.85, 3.979, 19.394], [3.234, 2.779, 20.864], [6.706, 7.014, 24.559], [1.454, 0.612, 24.987], [6.772, 7.776, 15.238], [10.427, 3.182, 17.452], [1.451, 3.054, 24.936], [1.497, 0.212, 14.159], [1.378, 1.625, 20.878], [4.95, 3.056, 24.94], [1.387, 5.408, 19.764], [3.203, 3.012, 22.98], [4.936, 3.252, 17.865], [6.729, 2.668, 20.903], [8.453, 5.866, 24.993], [4.966, 4.101, 21.276], [2.958, 6.794, 19.078], [1.454, 4.133, 21.405], [10.497, 9.466, 19.236], [10.204, 8.269, 22.98], [6.704, 8.267, 22.976], [8.556, 5.204, 19.478], [10.205, 7.016, 24.564], [4.955, 5.865, 24.982], [4.838, 9.471, 21.222], [10.206, 3.02, 22.979], [8.474, 9.028, 21.162], [3.206, 7.011, 24.555], [3.205, 8.264, 22.971], [10.206, 1.762, 24.56], [6.706, 0.295, 23.168], [6.706, 1.76, 24.564], [4.998, 0.313, 19.364], [4.63, 7.815, 17.348], [8.456, 0.613, 24.986], [1.455, 9.678, 23.458], [3.205, 1.761, 24.564], [10.122, 2.624, 20.955], [6.271, 5.364, 17.298], [8.454, 8.308, 24.932], [3.172, 8.116, 20.871], [4.954, 8.306, 24.929], [8.457, 3.054, 24.934], [4.954, 4.423, 23.461], [6.706, 5.542, 23.17], [8.455, 4.43, 23.464], [9.54, 0.51, 14.484], [10.031, 1.558, 19.05], [1.41, 1.656, 17.479], [1.457, 8.306, 24.93], [4.956, 9.677, 23.458], [3.07, 9.287, 18.996], [6.517, 8.133, 20.839], [1.457, 5.865, 24.988], [8.508, 4.185, 21.312], [6.7, 3.016, 22.983], [4.836, 6.931, 20.866], [8.706, 2.033, 16.55], [8.513, 4.018, 14.434], [3.417, 2.47, 16.185], [10.017, 6.589, 19.742], [5.047, 1.596, 21.001], [5.274, 6.103, 15.555], [0.816, 3.648, 15.72], [3.069, 9.11, 12.811], [1.033, 5.074, 17.743], [5.624, 9.563, 15.897], [4.879, 7.094, 12.681], [1.889, 7.852, 16.935], [8.659, 4.294, 17.666], [10.427, 2.942, 13.583], [4.989, 5.291, 19.212], [8.454, 0.01, 19.062], [1.447, 5.962, 15.858], [8.679, 6.682, 14.324], [6.062, 3.402, 15.389], [3.409, 5.077, 16.067], [6.345, 8.786, 11.24], [6.499, 9.347, 19.236], [10.35, 3.967, 19.487]]}, "structure_after_r2SCAN": {"cell_angstrom": [10.5, 10.5, 30.0], "elements": "O O Si O Si Si Si O O O O Si O O O O O O O Si O Si O Si O Si Si O O Si O Si O O O O O Si O O Si O Si Si O O Si O O O O Si Si O O O Si O Si O O O O O O O O Si O Si Si O Hf O O Hf O Hf O O Hf O Hf O O O O O Hf Hf O O Hf O O O O Hf O O Hf O O O O O O O Hf Hf O O O O Hf O Hf O Hf Hf O O Hf Hf Hf O O Hf O O Hf O Hf O O O O Hf O Hf O O O O O O Ac O O Ce O O O Ce O O O Ac Ce Ce Ce Ce O O O O O", "tags": "01110001101101101001010101101101101111000100010111111011000110001001110122111111122221211221121121211211112212212122222112221121222221112211212111111111111111111111111", "positions_angstrom": [[1.367, 3.552, 9.038], [1.595, 5.364, 10.859], [6.814, 4.95, 9.595], [10.166, 6.308, 15.889], [2.68, 0.043, 7.243], [1.785, 3.06, 7.542], [7.221, 2.867, 5.927], [3.175, 3.203, 13.697], [0.363, 7.574, 11.301], [1.906, 1.447, 7.475], [7.374, 0.471, 15.388], [3.647, 7.598, 13.336], [5.672, 4.278, 8.63], [0.479, 10.091, 12.057], [3.987, 7.983, 10.622], [3.459, 10.0, 8.589], [6.796, 5.432, 13.867], [0.466, 3.497, 6.617], [2.461, 7.602, 8.569], [8.902, 0.575, 15.892], [6.526, 1.433, 5.526], [3.568, 7.916, 18.037], [8.234, 2.994, 7.279], [7.422, 9.908, 10.589], [9.153, 5.465, 6.549], [5.464, 7.465, 11.164], [7.193, 3.863, 14.103], [6.089, 9.77, 6.76], [7.168, 0.944, 11.042], [3.286, 0.098, 13.493], [8.081, 5.749, 8.868], [10.458, 9.086, 10.878], [3.77, 1.27, 19.456], [5.876, 3.805, 6.14], [5.243, 0.262, 17.396], [10.545, 5.553, 13.028], [6.121, 6.159, 10.475], [2.016, 3.868, 10.478], [10.291, 7.312, 7.862], [7.688, 7.738, 7.337], [4.943, 3.433, 7.451], [9.215, 2.433, 11.841], [8.811, 6.591, 7.67], [9.366, 3.856, 6.397], [3.839, 0.305, 6.095], [2.33, 6.719, 13.001], [5.399, 0.698, 6.492], [3.608, 3.543, 10.863], [1.55, 2.779, 11.626], [8.921, 1.41, 21.188], [3.912, 7.489, 14.912], [1.06, 6.328, 12.048], [7.678, 2.466, 11.511], [5.242, 8.067, 8.55], [7.326, 3.699, 10.475], [3.553, 4.093, 19.601], [3.756, 8.474, 9.121], [8.5, 3.417, 5.007], [6.584, 8.789, 7.927], [3.543, 1.078, 12.213], [10.409, 8.44, 14.062], [1.533, 9.385, 6.947], [3.312, 3.668, 7.24], [7.314, 9.8, 8.976], [6.834, 2.861, 12.885], [0.505, 9.265, 9.339], [5.182, 1.82, 7.682], [0.351, 9.926, 13.699], [4.301, 0.375, 14.71], [3.163, 2.652, 12.213], [1.046, 8.33, 8.125], [8.866, 9.287, 10.952], [8.986, 9.541, 23.588], [5.488, 0.476, 25.115], [9.164, 9.993, 17.051], [10.945, 8.142, 20.987], [2.083, 9.34, 21.474], [7.332, 3.342, 17.335], [7.684, 6.497, 19.916], [2.089, 6.814, 21.267], [1.915, 0.466, 19.23], [10.733, 5.409, 23.306], [1.982, 4.29, 23.592], [3.736, 0.153, 23.303], [3.734, 5.4, 23.297], [7.241, 1.368, 19.069], [10.736, 0.158, 23.295], [7.386, 3.873, 19.476], [3.748, 2.654, 20.988], [7.236, 6.876, 24.688], [1.984, 0.475, 25.116], [7.083, 7.782, 15.242], [10.906, 3.146, 17.54], [1.981, 2.917, 25.066], [1.762, 0.197, 14.118], [1.879, 1.519, 20.98], [5.481, 2.918, 25.07], [1.903, 5.306, 19.883], [3.734, 2.874, 23.11], [5.458, 3.198, 17.992], [7.244, 2.568, 21.008], [8.983, 5.728, 25.122], [5.504, 3.982, 21.398], [3.502, 6.693, 19.157], [1.955, 4.018, 21.529], [11.018, 9.405, 19.411], [10.734, 8.132, 23.109], [7.235, 8.13, 23.105], [9.068, 5.117, 19.61], [10.736, 6.879, 24.694], [5.485, 5.727, 25.111], [5.359, 9.358, 21.364], [10.736, 2.882, 23.108], [8.996, 8.912, 21.293], [3.736, 6.873, 24.684], [3.735, 8.126, 23.101], [10.736, 1.625, 24.69], [7.237, 0.157, 23.298], [7.236, 1.623, 24.693], [5.523, 0.233, 19.437], [5.017, 7.828, 17.314], [8.986, 0.475, 25.116], [1.985, 9.54, 23.587], [3.735, 1.623, 24.694], [10.633, 2.53, 21.068], [6.728, 5.344, 17.355], [8.984, 8.17, 25.061], [3.705, 8.025, 20.994], [5.484, 8.168, 25.059], [8.987, 2.917, 25.063], [5.484, 4.285, 23.591], [7.236, 5.405, 23.3], [8.985, 4.292, 23.593], [9.835, 0.473, 14.51], [10.524, 1.485, 19.148], [1.91, 1.648, 17.578], [1.987, 8.169, 25.06], [5.486, 9.539, 23.587], [3.557, 9.197, 19.12], [7.039, 8.035, 20.961], [1.987, 5.728, 25.117], [9.019, 4.075, 21.439], [7.23, 2.878, 23.112], [5.36, 6.825, 20.965], [9.161, 2.064, 16.558], [8.738, 4.094, 14.512], [3.836, 2.503, 16.205], [10.533, 6.494, 19.898], [5.57, 1.483, 21.107], [5.593, 6.096, 15.645], [1.201, 3.65, 15.778], [3.421, 9.12, 12.899], [1.522, 5.001, 17.858], [5.831, 9.562, 15.834], [5.009, 7.034, 12.659], [2.282, 7.81, 17.111], [9.162, 4.291, 17.762], [10.629, 2.904, 13.657], [5.497, 5.167, 19.339], [8.97, -0.088, 19.2], [1.828, 5.96, 15.965], [8.962, 6.649, 14.38], [6.378, 3.4, 15.458], [3.824, 5.039, 16.203], [6.397, 8.8, 11.237], [6.999, 9.248, 19.362], [10.852, 3.884, 19.603]]}, "run_times": ["melt and quench of 2 cells with the learned potential PET-MAD, 64 runs (167 atoms): 2,176 to 5,663 s each on 4 vCPUs (AMD EPYC, Intel Xeon).", "r²SCAN relaxation, 126 runs (167 atoms): 623 to 8,731 s each on 16 vCPUs (AMD EPYC, Intel Xeon).", "HSE06 single point, 4 runs (167 atoms): 1,169 to 1,828 s each on 16 vCPUs (AMD EPYC, Intel Xeon).", "r²SCAN relaxation, with no result as it passed its time limit: 21,604 s on 16 vCPUs (Intel Xeon)."]}